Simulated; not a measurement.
{"material": "amorphous Zn₇₆Mg₂₄ oxide", "nominal_atomic_percent": {"Mg": 12.0, "O": 50.0, "Zn": 38.0}, "how_its_cells_were_made": "The learned potential PET-MAD-S 1.6 cooled 6 melts of about 100 atoms (starting temperature 2200 to 2700 K) at 49 to 58 K/ps, with its pressure corrected to DFT's, to 45% of their starting temperature, and then to 300 K in a few ps. VASP, in r²SCAN+rVV10 without spin, then relaxed each glass's atoms and volume at 0 K. Springs kept the hot anions from pairing. So fast a quench leaves more disorder than a real glass has, and the composition may really crystallise or unmix.", "cell": "Number 5 of 6. One cell's values scatter about the glass's.", "atoms_in_the_cell": {"Mg": 12, "O": 50, "Zn": 38}, "structure": {"method": "A learned potential's quench, last relaxed in r²SCAN+rVV10 by our DFT code.", "cubic_cell_side_angstrom": 10.669, "positions_angstrom": {"Mg": [[6.05, 7.33, 7.0], [4.01, 2.1, 5.55], [9.34, 0.26, 9.9], [5.68, 3.1, 2.64], [3.97, 7.59, 4.64], [1.29, 2.83, 5.39], [6.29, 0.37, 7.46], [3.73, 4.5, 0.36], [10.49, 2.76, 8.3], [3.64, 5.46, 3.04], [9.4, 0.45, 6.85], [8.88, 8.08, 6.57]], "O": [[3.3, 0.79, 9.96], [0.58, 10.42, 10.31], [5.56, 2.79, 4.57], [9.84, 4.53, 7.83], [7.26, 7.86, 5.44], [8.76, 1.67, 0.76], [9.73, 4.78, 1.24], [5.89, 9.2, 7.83], [2.38, 6.01, 4.51], [2.81, 0.02, 2.04], [5.88, 1.47, 1.51], [4.38, 0.82, 6.95], [8.98, 1.63, 8.59], [7.45, 4.44, 9.65], [7.71, 9.95, 10.53], [2.34, 5.76, 8.01], [2.8, 8.09, 10.11], [10.6, 7.05, 6.34], [2.49, 1.68, 4.37], [2.18, 5.46, 1.0], [5.08, 5.95, 0.02], [4.85, 9.47, 4.59], [9.93, 9.6, 5.64], [7.58, 3.58, 6.32], [0.11, 0.03, 2.9], [9.17, 6.14, 3.77], [10.62, 2.02, 6.5], [7.7, 9.95, 3.08], [0.47, 7.85, 1.75], [3.65, 7.46, 2.57], [4.16, 3.61, 9.38], [1.21, 3.15, 9.57], [2.11, 8.84, 4.49], [3.92, 3.7, 2.15], [7.16, 4.2, 2.07], [9.2, 9.59, 8.2], [1.67, 9.06, 7.81], [10.49, 6.88, 9.54], [8.62, 2.28, 3.53], [4.01, 7.68, 6.59], [5.37, 5.91, 4.18], [5.19, 9.27, 1.11], [1.09, 2.44, 1.57], [6.26, 1.7, 8.86], [2.87, 3.51, 6.42], [10.67, 4.03, 4.54], [7.59, 7.19, 1.83], [7.52, 0.43, 5.97], [5.31, 5.41, 7.12], [7.75, 7.15, 8.09]], "Zn": [[9.52, 6.69, 1.88], [7.33, 2.08, 5.05], [0.78, 4.18, 0.67], [1.83, 10.63, 3.93], [9.47, 3.7, 6.02], [10.15, 1.78, 2.36], [8.31, 3.58, 0.54], [3.01, 7.54, 8.23], [4.33, 1.83, 8.66], [0.02, 8.65, 8.85], [1.74, 7.47, 3.12], [1.56, 1.52, 10.57], [7.61, 1.06, 2.36], [8.74, 5.77, 8.93], [6.9, 1.1, 10.51], [7.09, 9.0, 1.42], [9.41, 9.85, 3.9], [5.6, 4.92, 8.95], [3.38, 5.45, 6.3], [9.02, 4.25, 3.17], [2.74, 2.23, 2.55], [6.0, 4.56, 5.51], [4.2, 9.44, 2.81], [6.63, 5.72, 1.07], [7.63, 3.0, 8.22], [2.41, 9.89, 9.39], [0.97, 8.72, 6.02], [1.32, 6.91, 0.13], [7.45, 8.84, 8.98], [0.47, 5.95, 7.84], [2.54, 3.84, 8.33], [0.25, 5.91, 4.81], [7.24, 6.72, 3.86], [6.76, 9.64, 4.84], [4.41, 0.37, 0.82], [0.97, 9.76, 1.43], [4.25, 9.61, 6.56], [4.25, 7.62, 0.64]]}}, "density": {"method": "The volume that VASP's r²SCAN+rVV10 gave after the learned potential's quench.", "known_error": "It was 4% from the measured density (root mean square) in 45 oxide glasses and dense films.", "g_per_cm3": 4.89}, "thermal_conductivity": {"method": "Calculated by the harmonic theory of Allen and Feldman, in r²SCAN+rVV10 without spin, by our plane-wave PAW DFT code. That relaxed the cell's atoms again at its volume, to 0.003 eV/Å, and found its force constants by perturbation theory, at 500 eV and Γ. They were interpolated to 4×4×4 wavevectors, with the long-ranged forces of the Born charges. A mode's diffusivity sums its couplings to the others by the heat flux, and we gave that sum's delta function a Gaussian's standard deviation of 1 meV, which is four spacings of the lower half of the modes. The modes have Bose–Einstein statistics, and the structure is frozen at every temperature. Anharmonicity, the long free paths of sound waves, any electrons' heat and a film's interfaces are left out.", "known_error": "It usually reads low, and it failed its check on films. For about 55 bulk oxide glasses at room temperature, it gave a median 0.8 of the measured value, and 0.65 to 1.1 for eight in ten. About a quarter of those were measured as diffusivities, which we multiplied by our own heat capacities. For 19 oxide and nitride films the median was 0.8 too, but that range was 0.5 to 1.6, and it predicted the changes between one laboratory's films no better than assuming none. In–Zn and In–Ga–Zn oxides read 0.45 to 0.75, and no oxide of Hf or Zr could be checked. Other temperatures are nearly unchecked, and the cold values can be much lower still, as Si₃N₄'s was at 100 K.", "at_300_k_w_per_m_k": 0.779, "along_x_y_and_z_at_300_k_w_per_m_k": [0.771, 0.798, 0.767], "by_temperature_w_per_m_k": {"100 K": 0.436, "150 K": 0.574, "200 K": 0.669, "250 K": 0.734, "300 K": 0.779, "400 K": 0.832, "500 K": 0.861, "600 K": 0.878}}, "dielectric_response": {"method": "Perturbation theory in r²SCAN+rVV10 by our DFT code, on a shifted 2×2×2 mesh, with the ions' part from the harmonic modes at Γ. One soft mode can dominate that part in a cell.", "known_error": "These weren't themselves checked against measurements. In 356 oxide cells both constants were a median 2% above those of a method in VASP, whose static constant erred by about 25% against measured oxides. That one was 1.6 to 1.8 times too high for five of nine films with much La or Zr, and only 0.4 to 0.6 of the four highest measured constants, those of Nb₂O₅, SrTa₂O₆, LaLuO₃ and a bismuth borate.", "electronic_dielectric_constant": 3.92, "static_dielectric_constant": 10.8, "mean_born_charges_e": {"Mg": 1.95, "O": -2.0, "Zn": 2.02}}, "run_times": ["r²SCAN+rVV10 relaxation, perturbation theory with a field and Allen–Feldman sums in our DFT code (100 atoms): 532 s on 16 vCPUs (AMD EPYC)."]}